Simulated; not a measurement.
{"formula": "TaNi7As2", "space_group": "I4/mmm", "property": "optical response and colour of a metal", "method": {"name": "r²SCAN", "program": "dft", "known_error": "In our tests on 21 metals, its reflectance near 633 nm missed the measured one by 4 percentage points in the median, but by 19 to 28 in copper, TiN and AuAl₂, and in an earlier test by 38 in VN."}, "notes": ["The spectrum is that of independent particles, without local fields or spin–orbit coupling. The free electrons' damping isn't calculated, but taken as 0.1 eV. The transitions between bands are smeared by 0.1 eV, and their lifetimes, which would smooth peaks and dips, are left out.", "A reflectance is a flat surface's at normal incidence, and the colour is that of its mirror reflection in daylight. They and ε are means over polarisations. The film is free-standing and has that mean ε, and the sunlight is AM1.5G. The sphere is far smaller than the wavelength, and a value for a range is a mean over photon energy.", "These are the figures of the magnetic order that is given, and can change much with that order. The plasma energy and colour can be far off if the moments are false.", "The lowest plasmon is taken as the first energy at which ε₁ rises through zero with an ε₂ under 2, or under 5 if that zero is sharp. The strongest peak of energy loss can lie far higher. Over 8 eV ε₁ often grazes zero, so the plasmon can be many eV wide, and another zero could have counted. Its energy hasn't been tested against measurement."], "caution": "The crystal's structure or ground state is in some doubt; see the notes after the results.", "values": {"unscreened_plasma_energy_of_free_electrons_eV": 2.92, "least_unscreened_plasma_energy_over_polarisations_eV": 1.91, "polarisation_of_plasmon_and_onset": "across c", "lowest_plasmon_eV": 18.2, "interband_onset_eV": null, "reflectance_percent": {"450 nm": 55, "550 nm": 60, "633 nm": 63, "650 nm": 65}, "permittivity_at_633_nm": {"ε1": -5.2, "ε2": 26}, "interband_ε2": {"0.5 eV": 70, "0.75 eV": 60, "1 eV": 34, "1.25 eV": 45, "1.5 eV": 43, "2 eV": 25, "3 eV": 13, "5 eV": 6.4}, "plasmonic_quality_−ε1/ε2_at_633_nm": 0.2, "colour_CIELAB": {"L*": 82, "a*": 1, "b*": 5, "C*": 5}, "sunlight_absorbed_by_an_opaque_piece_percent": 39, "daylight_through_a_10_nm_film_percent": 19, "width_of_hyperbolic_range_eV": 0.0, "absorption_of_a_small_sphere_in_water_um2_per_um3": {"400 to 700 nm": 14, "700 to 1350 nm": 3.7}, "mean_interband_ε2_from_800_to_2500_nm": 49}, "structure": {"cell": {"a": 3.669, "c": 19.024}, "sites": [["Ta", "2a", 0, 0, 0], ["Ni", "2b", 0, 0, 0.5], ["Ni", "4d", 0, 0.5, 0.25], ["Ni", "8g", 0, 0.5, 0.094], ["As", "4e", 0, 0, 0.3263]], "relaxed_in": "r²SCAN", "starting_structure": "a calculated one from the Alexandria database"}, "ground_state": {"method": "r²SCAN", "program": "dft", "energy_above_hull_meV_per_atom": 50, "magnetic_order": "ferromagnetic", "kind_of_order_is_decided_in_this_method": false}, "notes_on_the_results": {"notes": ["The free electrons' plasma energy is 2.92 eV (3.3 across c and 1.9 along c). The plasmon is given for light polarised across c, where the crystal conducts best. That polarisation's ε₁ first rises through zero at 0.37 eV, but with an ε₂ of 82 that is too damped to count as a plasmon. The lowest zero that is sharp, or has little loss, is the plasmon at 18.20 eV.", "Up to 8 eV, the mean ε₂ of the transitions between bands has local peaks of 72 at 0.6 eV and 48 at 1.4 eV. For light polarised across c, the ε₂ of the transitions between bands is already over 1 at 0.3 eV, the lowest energy that is looked at, so no onset is given. A clear window, in which it stays under 1 just above the plasmon, is looked for only where the plasmon lies under 5 eV.", "At 633 nm, by axis, ε is −0.06 + 29i across c and −16 + 21i along c. Depending on the polarisation, it reflects 60% across c and 71% along c, a contrast of 12 points by the unrounded values.", "The absorption of a small sphere of it in water has no strong, clear peak between 0.5 and 5 eV, but rises to 72 μm² per μm³ by 5 eV. The sphere's plasmon needs ε₁ near −3.5 and a small ε₂.", "From 1.39 eV to 1.95 eV, ε₁ is negative for one polarisation and positive for another, and that is the widest of several such stretches. But to count as hyperbolic it has to be larger in size than ε₂ in both, and no such range is 0.05 eV wide. Within that stretch it comes nearest at 1.60 eV, where ε is 13 + 26i across c and −37 + 59i along c.", "The remaining notes are on the crystal's structure and ground state.", "The magnetic order is undecided, since the lowest states are too close to rank with confidence. DFT often gives a metal weak moments that the real one lacks, so this one's may not be real."]}, "run_times": {"this_property": ["r²SCAN single point with independent-particle optics (10 atoms, 784 k-points, 392-point k-mesh for the optics, 168 bands, k·p interpolation between the k-points, spin-polarised): 70 s on 16 vCPUs (Intel Xeon)."]}}